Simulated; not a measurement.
{"formula": "La3Se4", "space_group": "I-43d", "property": "relaxed structure and ground state", "method": {"name": "r²SCAN", "program": "VASP 6.6.1", "in_general": "The crystal is relaxed with density functional theory in VASP, a plane-wave PAW code, using r²SCAN, a meta-GGA functional, with spin. DFT starts from a learned potential's guess (PET-MAD or PET-OMat) where that lies near the starting structure, and from the starting structure too where the guess goes far. A few collinear magnetic orders are tried wherever a moment survives, and the relaxation keeps the starting symmetry unless such an order lowers it. All this is at 0 K, for perfectly ordered crystals, without zero-point energy, spin–orbit coupling, a Hubbard U or long-range dispersion forces. VASP gives the energies, forces and stresses, and our own optimiser moves the atoms and the cell, with the stress corrected for the finite cutoff."}, "structure": {"cell": {"a": 9.104}, "sites": [["La", "12a", 0.375, 0, 0.25], ["Se", "16c", 0.0743, 0.0743, 0.0743]], "relaxed_in": "r²SCAN", "starting_structure": "a measured one from the Crystallography Open Database", "before_relaxation": {"space_group": "I-43d", "cell": {"a": 9.06}, "sites": [["La", "12a", 0.375, 0, 0.25], ["Se", "16c", 0.075, 0.075, 0.075]]}}, "values": {"volume_Å3_per_atom": 26.95, "density_g_per_cm3": 6.45, "formation_energy_eV_per_atom": -2.306, "cohesive_energy_eV_per_atom": 5.44, "band_gap_eV": 0.0, "magnetic_order": "none"}, "measured": ["Measured at an unlisted temperature: a = 9.060 Å (Solid Compound of Transition Elements, Int. Conference Stuttgart 1979, page 114, 1973; COD 1537932). The relaxed volume is 1.5% larger. In the measured cell, the relaxed fractional coordinates put every atom within 0.02 Å of its measured place."], "notes_on_the_results": {"notes": ["Relaxed La₃Se₄: space group I-43d, 14 atoms in the primitive cell, 26.95 Å³ per atom, 6.45 g/cm³", "Neighbours: La has 8 Se (4 at 3.06 and 4 at 3.24 Å). Se has 6 La (3 at 3.06 and 3 at 3.24 Å).", "Formation energy: −2.306 eV per atom, from double hcp La (space group P6_3/mmc) and trigonal Se (space group P3_121).", "Magnetism: no moments.", "This is the lowest state found from two collinear starts. On the structure relaxed from parallel spins, rougher runs with fewer k-points give the states these energies in meV per La: parallel, −1.5; no moments, 0. With each relaxed and with the full k-points, none of them keeps its moments.", "Band gap (r²SCAN): none, so it is a metal. The density of states at the Fermi level, averaged over about 0.1 eV, is 0.98 per eV per atom."]}, "run_times": {"this_calculation": ["VASP, r²SCAN single point, 6 runs (14 atoms): from 3.2 min (4×4×4 k-mesh, light settings) to 17 min (5×5×5 k-mesh, spin-polarised) on 4 vCPUs (AMD EPYC), summing to 58 min.", "The learned potential PET-OMat, finite-difference Hessian to precondition DFT's relaxation (14 atoms): 7 s on 4 vCPUs (Intel Xeon).", "VASP, r²SCAN relaxation (14 atoms, 4×4×4 k-mesh, 3 steps): 3.5 min on 16 vCPUs (Intel Xeon).", "VASP, r²SCAN single point with band energies (14 atoms, 5×5×5 k-mesh, bands at 32 k-points): 5.5 min on 16 vCPUs (Intel Xeon).", "Together these used 6.3 vCPU-hours."]}}